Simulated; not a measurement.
{"formula": "Ti4Ni15Ga", "space_group": "P4/mmm", "property": "Bader charges", "method": {"name": "r²SCAN, with Bader's analysis of the density", "program": "our DFT code", "known_error": "In our tests on over 100 crystals, our DFT code's and VASP's mean charges of an element differed by 0.01 e in the median, and by about 0.3 e at most, in perchlorates, where our DFT code's match a calculation with all the electrons."}, "notes": ["Sites are numbered by element in the order of the structure's list, and are given only where an element's atoms differ by 0.05 e or more.", "A Bader charge is not an oxidation state: in a salt it's usually smaller, and in an alloy it also counts how the atoms share the space.", "Our own script averages the atoms' charges, and gives any maximum of the density on a bond between two like atoms of a non-metal or metalloid to those atoms.", "Electrons between the atoms, as in an electride, count as an atom's unless the density has a maximum there."], "caution": "The crystal's structure or ground state is in some doubt; see the notes after the results.", "structure": {"cell": {"a": 3.567, "c": 17.771}, "sites": [["Ti", "2g", 0, 0, 0.1965], ["Ti", "2g", 0, 0, 0.3989], ["Ni", "1c", 0.5, 0.5, 0], ["Ni", "2e", 0, 0.5, 0.5], ["Ni", "2h", 0.5, 0.5, 0.199], ["Ni", "2h", 0.5, 0.5, 0.4], ["Ni", "4i", 0, 0.5, 0.0989], ["Ni", "4i", 0, 0.5, 0.2995], ["Ga", "1a", 0, 0, 0]], "relaxed_in": "r²SCAN", "starting_structure": "a calculated one from the Alexandria database"}, "values": {"mean_charges_e": {"Ti": 1.46, "Ni": -0.42, "Ga": 0.45}, "charges_of_unlike_sites_e": {"Ni1": -0.17, "Ni2": -0.48, "Ni3": -0.47, "Ni4": -0.48, "Ni5": -0.33, "Ni6": -0.48}, "mean_basin_volumes_Å3": {"Ti": 8.8, "Ni": 12.0, "Ga": 11.1}}, "ground_state": {"method": "r²SCAN", "program": "our DFT code", "energy_above_hull_meV_per_atom": 2, "magnetic_order": "ferromagnetic", "kind_of_order_is_decided_in_this_method": false}, "notes_on_the_results": {"notes": ["The remaining notes are on the crystal's structure and ground state.", "The magnetic order is undecided, since the lowest states are too close to rank with confidence. DFT often gives a metal weak moments that the real one lacks, so this one's may not be real."]}, "run_times": {"this_property": ["Our DFT code, r²SCAN single point with Bader charges (20 atoms, 1,014 k-points, spin-polarised): 2.5 min on 16 vCPUs (AMD EPYC)."]}}